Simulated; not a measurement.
{"formula": "AgAl3", "space_group": "Pmmn", "property": "orbital make-up of the electronic states", "method": {"name": "r²SCAN, with Löwdin's projections of the states", "program": "our DFT code", "known_error": "In our tests on 61 crystals, our DFT code and VASP agreed within 0.05 eV on a centre and 1 point on a share nine times in ten, but another choice of orbitals often changes a share by 10 to 60% of itself, and typically moves a centre by 0.1 eV, or by 0.3 for an early metal's d and 0.7 for a metal's p."}, "notes": ["Our DFT code projects the states on free atoms' orbitals, made orthogonal by Löwdin's method, and our own script averages over energy, so counts and shares are approximate.", "A shell's centre is the mean energy of the middle 80% of its filled states, over all its element's atoms, and its marks are the means around their 10% and 90% points. Its count includes its share of the bonds, so a formally empty shell has one too.", "Energies are from the Fermi level, and states are counted down to −12 eV, or −17 for Al 3p. A shell may have gaps between its marks, so its centre is a mean and needn't be a level. Weight in a distant band can pull a mark far out, and the centre too.", "Densities of states are of both spins, and are converged to about 5%, except beside narrow peaks and in dips. Those at the Fermi level are averaged over about 0.1 eV, so beside a steep edge they take in its tail.", "The rest of the states lies in shells that aren't named, such as most elements' outer s, or in no orbital, as between the atoms. Most metals' empty p shells aren't projected on, so their neighbours' counts and shares take in part of that weight."], "structure": {"origin_choice": 2, "cell": {"a": 2.882, "b": 3.996, "c": 11.236}, "sites": [["Ag", "2a", 0.25, 0.25, 0.0697], ["Al", "2a", 0.25, 0.25, 0.3143], ["Al", "2a", 0.25, 0.25, 0.565], ["Al", "2a", 0.25, 0.25, 0.8145]], "relaxed_in": "r²SCAN", "starting_structure": "a calculated one from the Alexandria database"}, "values": {"filled_shells": {"Ag 4d": {"electrons_per_atom": 9.7, "centre_eV": -5.81, "lower_mark_eV": -7.1, "upper_mark_eV": -4.4}, "Al 3p": {"electrons_per_atom": 2.2, "centre_eV": -4.42, "lower_mark_eV": -8.8, "upper_mark_eV": -0.9}}, "states_at_the_fermi_level_per_eV_per_atom": 0.28, "mean_states_per_eV_per_atom_in_ranges_from_the_fermi_level": {"−1.5 to 0 eV": 0.31, "−0.3 to 0 eV": 0.27, "0 to 0.3 eV": 0.29, "0 to 1.5 eV": 0.35}, "shares_at_the_fermi_level_percent": {"Al 3p": 61, "Ag 4d": 4, "the rest": 35}, "states_at_the_fermi_level_per_eV_per_atom_of_its_element": {"Ag 4d": 0.043, "Al 3p": 0.23}}, "ground_state": {"method": "r²SCAN", "program": "our DFT code", "energy_above_hull_meV_per_atom": 6, "magnetic_order": "none"}, "notes_on_the_results": {"notes": ["Within 1.5 eV of the Fermi level the density of states, per eV and atom and averaged over about 0.1 eV, is highest (0.39) at +1.30 eV. Within 1.5 eV of the Fermi level it is lowest (0.26) at −0.05 eV."]}, "run_times": {"this_property": ["Our DFT code, r²SCAN single point with density of states (8 atoms, 432 k-points, 2,346-point k-mesh for the density of states): 13 s on 16 vCPUs (AMD EPYC)."]}}